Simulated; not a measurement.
{"formula": "Al2Ge2O7", "space_group": "P2_1/c", "property": "Seebeck coefficient against doping and temperature", "of": {"carriers": "electrons"}, "method": {"name": "Boltzmann equation at a constant relaxation time, on r²SCAN's bands with spin–orbit coupling", "program": "The DFT code and BoltzTraP2 26.3.1", "known_error": "In our only tests with gaps over 1 eV in r²SCAN, on three oxides and TiCoSb, whose gaps reach 2.2 eV, it fell short of all 14 measured coefficients, typically by a third. Our checks add no k-points between the lines that a note describes, so a value can occasionally be off by several times what they show, above all where many bands cross near an edge, as in a supercell."}, "notes": ["Each mass is that of one parabolic band with as many electrons and the same conductivity or Seebeck coefficient.", "The values without an axis are for grains of all orientations side by side. In so low a symmetry the axes are the conductivity's principal ones, which are found anew at each doping and temperature.", "While one sign of carrier conducts, the coefficient depends on how the relaxation time changes with energy, and not on its length. The second set of values has scattering in proportion to the density of states, which in doped crystals missed measurements by more, nearly always falling short, and sometimes had the wrong sign.", "The highest power factor is sought among the dopings of 10¹⁷ to 10²¹ per cm³ that give the coefficient the carriers' own sign, and leave the Fermi level within 0.5 eV of the gap.", "Doping only moves the Fermi level in the static crystal's bands, which is crude at 10²¹ per cm³. Phonon drag and polarons are left out, and whether the crystal can be so doped or so heated isn't calculated.", "The remaining notes are on the crystal's structure and ground state.", "The gap in r²SCAN is typically 20 to 30% too narrow, by our tests."], "values": {"net_doping_per_cm3": [1e+18, 1e+19, 1e+20, 1e+21], "seebeck_coefficient_microvolt_per_K": {"300 K": [-375, -187, -56, null], "600 K": [-465, -270, -105, null], "900 K": [-519, -322, -144, null]}, "seebeck_coefficient_with_scattering_by_density_of_states_microvolt_per_K": {"300 K": [-330, -147, -34, null], "600 K": [-417, -225, -69, null], "900 K": [-468, -273, -101, null]}, "seebeck_coefficient_by_axis_microvolt_per_K": {"best conducting": {"300 K": [-375, -187, -56, null], "600 K": [-465, -270, -104, null], "900 K": [-519, -322, -144, null]}, "second": {"300 K": [-375, null, -56, null], "600 K": [null, null, -105, null], "900 K": [-519, -323, -144, null]}, "third": {"300 K": [null, null, -56, null], "600 K": [-465, -270, -104, null], "900 K": [-518, -322, -143, null]}}, "conductivity_over_relaxation_time_1e18_per_ohm_m_s": {"300 K": [0.07, 0.69, 6.5, null], "600 K": [0.068, 0.67, 6.4, null], "900 K": [0.066, 0.65, 6.3, null]}, "conductivity_over_relaxation_time_by_axis_1e18_per_ohm_m_s": {"best conducting": {"300 K": [0.077, 0.77, 7.2, null], "600 K": [0.075, 0.74, 7.1, null], "900 K": [0.073, 0.72, 6.9, null]}, "second": {"300 K": [0.068, null, 6.4, null], "600 K": [null, null, 6.3, null], "900 K": [0.064, 0.64, 6.1, null]}, "third": {"300 K": [null, null, 6.0, null], "600 K": [0.062, 0.62, 5.9, null], "900 K": [0.06, 0.6, 5.7, null]}}, "fermi_level_above_the_conduction_band_bottom_eV": {"300 K": [-0.05, 0.03, 0.19, null], "600 K": [-0.15, -0.02, 0.18, null], "900 K": [-0.27, -0.09, 0.15, null]}, "conductivity_mass_in_electron_masses": {"300 K": [0.4, 0.41, 0.43, null], "600 K": [0.42, 0.42, 0.44, null], "900 K": [0.43, 0.43, 0.45, null]}, "seebeck_mass_in_electron_masses": {"300 K": [0.4, 0.4, 0.41, null], "600 K": [0.4, 0.4, 0.41, null], "900 K": [0.41, 0.41, 0.41, null]}, "highest_power_factor_over_relaxation_time_1e10_W_per_m_K2_s": {"300 K": 2.6, "600 K": 7.2, "900 K": 13}, "doping_at_that_power_factor_per_cm3": {"300 K": 2e+19, "600 K": 6e+19, "900 K": 1e+20}, "seebeck_coefficient_at_that_power_factor_microvolt_per_K": {"300 K": -133, "600 K": -132, "900 K": -136}, "gap_of_these_bands_eV": 4.28}, "structure": {"cell": {"a": 4.972, "b": 9.604, "c": 5.405, "beta": 104.47}, "sites": [["Al", "4e", 0.335, 0.1912, 0.6622], ["Ge", "4e", 0.1613, 0.6017, 0.3199], ["O", "2a", 0, 0, 0], ["O", "4e", 0.1016, 0.2194, 0.3303], ["O", "4e", 0.3067, 0.0092, 0.6436], ["O", "4e", 0.4306, 0.7113, 0.4969]], "relaxed_in": "r²SCAN", "starting_structure": "a calculated one from the Alexandria database"}, "ground_state": {"method": "r²SCAN", "program": "dft", "energy_above_hull_meV_per_atom": 73, "magnetic_order": "none"}, "notes_on_the_results": {"notes": ["The bands have a gap of 4.28 eV, against a gap of 4.28 eV without spin–orbit coupling.", "Within 0.3 eV of their bottom, the conduction bands have minima at Γ (one valley).", "The sums count the calculated bands' states within 1.2 eV of the band edges, with BoltzTraP2's limit on the Fermi function's argument (fd._FD_XMAX) set to 60. For the second set, our script finds the mean squared velocity at each energy in bins of 0.005 meV, on up to eight randomly shifted k-meshes.", "BoltzTraP2 interpolated the bands from 606 k-points that symmetry leaves distinct, and misses further points near the edges by about 4 meV. The crystal's lattice planes lie up to 9.6 Å apart, so each k-point near a band edge was put on a line of 12 across the zone, at right angles to those planes. As a check, the sums were repeated with lines of half as many, and with a Fourier series that is smoother from one line to the next, each time with other random shifts. That changes the given tables of Seebeck coefficients and conductivities by 5% or less, with a coefficient's size taken as at least 86 μV/K and at most 500. Any that it changes by over 5%, or doesn't give, is null, as is an axis's coefficient wherever its conductivity is. So is any mass or power factor that rests on one, or itself changes by over 10%, or whose best doping isn't settled.", "A Seebeck coefficient is also null where the Fermi level would lie over 0.5 eV beyond the gap, which wasn't calculated.", "The remaining notes are on the crystal's structure and ground state.", "Another structure of this formula, a measured one (COD 1001676) in space group C2/c, lies 45 meV per atom below the crystal."]}, "run_times": {"this_property": ["r²SCAN+SOC single point with band energies, 3 runs (22 atoms, 40 k-points): from 33 s (bands at 42 k-points) to 2.1 min (bands at 157 k-points) on 16 vCPUs (Intel Xeon), summing to 3.6 min.", "r²SCAN+SOC single point with band energies, 2 runs (22 atoms, 40 k-points): 64 s (bands at 191 k-points) and 83 s (bands at 192 k-points) on 16 vCPUs (Intel Xeon).", "BoltzTraP2, band interpolation and Boltzmann transport, 3 runs (22 atoms, 12 bands): from 29 s (606 irreducible k-points) to 33 s (372 irreducible k-points) on 4 vCPUs (Intel Xeon), summing to 94 s.", "BoltzTraP2, band interpolation and search for valleys (22 atoms, 12 bands, 229 irreducible k-points): 3 s on 4 vCPUs (AMD EPYC).", "Together these used 1.7 vCPU-hours."]}}